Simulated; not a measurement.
{"formula": "Sr2AgO2F", "space_group": "R-3m", "property": "relaxed structure and formation energy", "method": {"name": "r²SCAN", "program": "dft", "known_error": "On oxides and halides in our tests, it missed measured formation enthalpies by 0.07 eV per atom and volumes by 1% on average. Its competing phases and elements may have used any of our builds. Put on one zero, their energies agreed within 0.13 meV per atom in nine of ten, but about one magnetic run in fifty ended in another state."}, "notes": ["The hull is built from a list of measured and predicted phases of these elements, in the same method. Most of those were relaxed by a learned potential and then loosely by DFT, which in a few left the potential's cell as it was.", "In our tests the cohesive energies of 22 transition metals missed by 0.4 eV per atom on average, and a compound carries its elements' errors in proportion.", "Our list of phases has no other structure of this formula, so none was compared.", "r²SCAN puts Cu's and Ag's filled d levels too high, so such a compound's gap is typically 0.8 to 1.5 eV too narrow, and can close."], "values": {"formation_energy_eV_per_atom": -2.527, "energy_above_hull_meV_per_atom": 84, "cohesive_energy_eV_per_atom": 4.7, "band_gap_eV": 2.97, "gap_is_direct": false, "least_direct_gap_eV": 3.44, "density_g_per_cm3": 4.81, "volume_Å3_per_atom": 19.22, "magnetic_order": "none", "dimensions_of_bonding": 3, "is_polar": false, "nearest_neighbours_Å": {"Ag–O": 2.04, "Sr–O": 2.36, "Sr–F": 2.77}, "neighbours": {"Ag": "2 O at 2.04 Å (180° apart)", "Sr": "3 O at 2.36 Å and 3 F at 2.77 Å [SrO₃F₃ octahedron, uneven bonds, angles 78 to 111°]", "O": "1 Ag at 2.04 Å and 3 Sr at 2.36 Å", "F": "6 Sr at 2.77 Å"}, "shortest_distances_of_other_pairs_Å": {"Ag–Sr": 3.56, "Ag–Ag": 3.9, "Sr–Sr": 3.9}, "lowest_mixture_of_other_formulas": [{"formula": "Sr2AgO3", "space_group": "Immm", "share_of_atoms": 0.5, "formation_energy_eV_per_atom": -2.111, "structure_is_by_analogy": true}, {"formula": "SrF2", "space_group": "Fm-3m", "share_of_atoms": 0.25, "formation_energy_eV_per_atom": -4.24, "structure_is_from": "the Materials Project"}, {"formula": "SrO", "space_group": "Fm-3m", "share_of_atoms": 0.167, "formation_energy_eV_per_atom": -2.976, "structure_is_from": "the Materials Project"}, {"formula": "Ag", "share_of_atoms": 0.083}], "energy_above_that_mixture_meV_per_atom": 84}, "structure": {"cell": {"a": 3.905, "c": 26.203}, "sites": [["Ag", "3a", 0, 0, 0], ["Sr", "6c", 0, 0, 0.2283], ["O", "6c", 0, 0, 0.0778], ["F", "3b", 0, 0, 0.5]], "relaxed_in": "r²SCAN", "before_relaxation": {"source": "a guess, made by putting other elements into a structure that a learned potential had relaxed, and scaling its cell", "space_group": "R-3m", "cell": {"a": 3.832, "c": 27.993}, "sites": [["Ag", "3a", 0, 0, 0], ["Sr", "6c", 0, 0, 0.2405], ["O", "6c", 0, 0, 0.0698], ["F", "3b", 0, 0, 0.5]]}}, "notes_on_the_results": {"notes": ["DFT reaches this structure both by itself and after a learned potential has taken the relaxation's first steps. No distortion of lower symmetry was looked for, except any that an order of spins or orbitals brings, so the crystal may be unstable against one.", "Through its 3 O and 3 F, Sr shares edges with 9 Sr, and corners with 3 Sr (Sr–F–Sr 180°). That count leaves out Ag.", "The formation energy is relative to fcc Ag, fcc Sr (ferromagnetic in r²SCAN, unlike the real metal; the moments lower that metal by about 8 meV per Sr atom), O₂ molecules and F₂ molecules.", "No moments survive from a start with parallel spins.", "The band gap is indirect, from the zone-boundary point k = (0.5, 0, 0.5) to Γ. The least direct gap lies at Γ. Here k is in the reciprocal axes of the conventional cell."]}, "run_times": {"relaxation_and_ground_state": ["The learned potential PET-MAD, first guess at the structure, which DFT may not use (6 atoms): 14 s on 4 vCPUs (AMD EPYC).", "r²SCAN single point, 3 runs (6 atoms): from 10 s to 11 s (both of those: 100 k-points, spin-polarised) on 4 vCPUs (AMD EPYC), summing to 31 s.", "r²SCAN relaxation, 3 runs (6 atoms): from 6 s (64 k-points, 2 steps) to 10 s (64 k-points, 6 steps) on 4 vCPUs (AMD EPYC), summing to 25 s.", "r²SCAN single point with band energies, 2 runs (6 atoms, 100 k-points): 6 s (bands at 21 k-points) and 8 s (bands at 61 k-points) on 4 vCPUs (AMD EPYC).", "Together these used 5.6 vCPU-minutes."]}}